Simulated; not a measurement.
{"formula": "NiS2", "space_group": "Pa-3", "property": "effective masses", "method": {"name": "r²SCAN without spin–orbit coupling or phonons, as the bare bands' conductivity masses, averaged over each edge's carriers at 300 K", "program": "The DFT code and BoltzTraP2 26.3.1", "known_error": "We have no test on magnets, whose masses depend strongly on the functional."}, "notes": ["The distance to the next band is the least at one k-point, among the states within 0.1 eV of the edge.", "The masses are averaged over magnetic domains.", "The moments are held in their order, which a real crystal may have lost at 300 K. Another order, even of nearly the same energy, can halve or double a heavy mass.", "The remaining notes are on the crystal's structure and ground state.", "r²SCAN's large moments can open a gap in a chalcogenide or pnictide of Fe, Co or Ni that is really a metal, as FeSe is, though a real gap may also be over twice as wide.", "r²SCAN can choose the wrong magnetic order, or give one to a crystal that really has none."], "caution": "Some of these results are doubtful; see the notes after them.", "values": {"electron_mass_mₑ": 1.8, "electron_density_of_states_mass_mₑ": 2.0, "effective_density_of_conduction_states_at_300_K_per_cm3": 7.2e+19, "distance_to_the_next_conduction_band_of_its_spin_eV": 0.2, "hole_mass_mₑ": 0.87, "hole_density_of_states_mass_mₑ": 1.7, "effective_density_of_valence_states_at_300_K_per_cm3": 5.5e+19, "distance_to_the_next_valence_band_of_its_spin_eV": 0.19}, "structure": {"cell": {"a": 5.695}, "sites": [["Ni", "4a", 0, 0, 0], ["S", "8c", 0.3953, 0.3953, 0.3953]], "relaxed_in": "r²SCAN", "starting_structure": "a measured one from the Crystallography Open Database"}, "ground_state": {"method": "r²SCAN", "program": "dft", "energy_above_hull_meV_per_atom": 0, "magnetic_order": "antiferromagnetic"}, "notes_on_the_results": {"notes": ["The gap of these bands, 0.55 eV, is well under HSE06's, 2.25, but HSE06 can overstate the gaps of such compounds, so either may be the nearer.", "The real crystal may be a metal, without these band edges.", "The magnetic cell is twice as large as the crystal's primitive cell. That folds the bands, so the next band can be the same one, brought from another wavevector.", "The remaining notes are on the crystal's structure and ground state.", "Learned potentials relaxed some other structures of this formula and put them higher, and DFT didn't calculate them, so one may still be lower."]}, "run_times": {"this_property": ["r²SCAN single point with band energies, 5 runs (24 atoms, 6×6×6 k-mesh, spin-polarised): from 44 s (bands at 23 k-points) to 2.8 min (bands at 320 k-points) on 16 vCPUs, summing to 9.2 min.", "BoltzTraP2, band interpolation and Boltzmann transport (24 atoms, 16 bands, 432 irreducible k-points): 8 s on 4 vCPUs (AMD EPYC).", "Together these used 2.5 vCPU-hours."]}}